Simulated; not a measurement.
{"material": "amorphous In₁₆As₇Se₅₅Te₂₂", "nominal_atomic_percent": {"As": 7.0, "In": 16.0, "Se": 55.0, "Te": 22.0}, "how_its_cells_were_made": "A learned potential (a NEP) cooled 6 melts of about 101 atoms (starting temperature 1200 K) at 0.7 K/ps, under 0.3 GPa, and another, PET-MAD, annealed them. VASP, in r²SCAN+rVV10 without spin, then relaxed each glass's atoms and volume at 0 K. The melts were cooled under a load, which was chosen to bring six trial glasses near their measured densities. So fast a quench leaves more disorder than a real glass has, and the composition may really crystallise or unmix.", "remarks": ["Some of these results are doubtful; see the notes after them."], "cells": 5, "density": {"method": "The volume that VASP's r²SCAN+rVV10 gave after the learned potential's quench.", "known_error": "It was about 4% under the measured density in 32 chalcogenide glasses and films.", "g_per_cm3": 5.2}, "thermal_conductivity": {"method": "Calculated by the harmonic theory of Allen and Feldman, in r²SCAN+rVV10 without spin, by our plane-wave PAW DFT code. That relaxed each cell's atoms again at its volume, to 0.003 eV/Å, and found its force constants by perturbation theory, at 300 eV and Γ. They were interpolated to 4×4×4 wavevectors, with the long-ranged forces of the Born charges. Those forces are left out in cells 2, 3, 4 and 5, where the filled and empty levels at that k-point, which may be a defect's, lie within 0.5 eV, and the levels there are smeared by 0.05 eV. A mode's diffusivity sums its couplings to the others by the heat flux, and we gave that sum's delta function a Gaussian's standard deviation of 0.32 to 0.36 meV, which is four spacings of the lower half of the modes. The modes have Bose–Einstein statistics, and the structure is frozen at every temperature. Anharmonicity, the long free paths of sound waves, any electrons' heat and a film's interfaces are left out.", "known_error": "It usually reads low, and it failed its check on changes. For about 35 chalcogenide glasses and films at room temperature, it gave a median of about 0.75 of the measured value, and 0.6 to 1.15 for eight in ten. Most bulk selenides read about 0.7, as did Ge₂Sb₂Te₅, the best-measured film, while one laboratory's films and two Te-rich glasses mostly read high. It followed the changes among bulk Ge–Ga–Se glasses, but among like tellurides it did worse than assuming none. Other temperatures are unchecked, and many such glasses soften or crystallise below 600 K.", "numerical_tests": "In tests on about ten chalcogenide cells, another k-point moved the value at 300 K by up to 4%, and the recommended 500 eV by about 1% at most. Leaving out the Born charges' forces lowered it by 2 to 6%. VASP's force constants, with our own sum, gave 7% more in one cell. Twice the atoms moved GeSe₂'s by −1 ± 3%.", "at_300_k_w_per_m_k": 0.151, "its_standard_error_over_the_cells": 0.003, "by_cell_at_300_k_w_per_m_k": {"1": 0.161, "2": 0.146, "3": 0.152, "4": 0.149, "5": 0.147}, "thermal_diffusivity_at_300_k_mm2_per_s": 0.115, "by_temperature_w_per_m_k": {"100 K": 0.139, "150 K": 0.146, "200 K": 0.149, "250 K": 0.15, "300 K": 0.151, "400 K": 0.152, "500 K": 0.152, "600 K": 0.152}}, "minimum_thermal_conductivity": {"method": "Cahill and Pohl's formula, for comparison, with the speeds of sound from Voigt's averages of VASP's r²SCAN+rVV10 elastic constants. For those a learned potential proposed how the ions follow a strain.", "known_error": "It reads high. For about 35 chalcogenides, the value at 300 K was a median 1.3 times the measured one, and 1.1 to 2.1 for eight in ten. Such cells' Young's moduli average about 14% under the measured ones, so the speeds are probably a little low.", "longitudinal_and_transverse_speeds_km_per_s": [2.34, 1.26], "at_300_k_w_per_m_k": 0.27, "at_high_temperature_w_per_m_k": 0.28}, "thermodynamics": {"method": "Our harmonic sums over the same r²SCAN+rVV10 modes of our DFT code, at constant volume.", "known_error": "They weren't checked against measurements. They leave out anharmonicity, expansion, the glass transition and the configurational entropy.", "heat_capacity_j_per_g_k": {"100 K": 0.2, "150 K": 0.229, "200 K": 0.242, "250 K": 0.249, "300 K": 0.253, "400 K": 0.257, "500 K": 0.259, "600 K": 0.26}, "vibrational_entropy_at_300_k_j_per_k_and_mole_of_atoms": 44.9, "zero_point_energy_mev_per_atom": 22.2}, "vibrations": {"method": "Our sums over the same harmonic r²SCAN+rVV10 modes and Allen–Feldman diffusivities of our DFT code, with the cells pooled. A participation ratio is 1 where all atoms share a mode's energy equally.", "known_error": "They weren't checked against measurements. In four cells of various glasses, VASP's wavenumbers agreed within about 5 cm⁻¹ (root mean square). So small a cell describes the lowest band poorly, and overstates a localised mode's participation ratio.", "columns": ["per cent of the modes", "their mean diffusivity in mm²/s", "per cent of the conductivity at 300 K", "their mean participation ratio at Γ", "per cent of the infrared intensity at Γ, by the Born charges of cell 1"], "by_wavenumber_per_cm": {"0 to 20": [2.7, 0.465, 11.2, 0.33, 0.6], "20 to 40": [10.2, 0.274, 25.1, 0.46, 3.2], "40 to 60": [13.2, 0.196, 23.2, 0.47, 5.4], "60 to 80": [12.4, 0.143, 16.0, 0.44, 6.9], "80 to 100": [10.5, 0.104, 9.8, 0.39, 9.4], "100 to 120": [7.6, 0.072, 4.9, 0.28, 10.2], "120 to 140": [5.0, 0.045, 1.9, 0.18, 15.1], "140 to 160": [5.7, 0.034, 1.7, 0.17, 9.1], "160 to 180": [7.6, 0.033, 2.2, 0.18, 10.8], "180 to 200": [6.9, 0.029, 1.7, 0.16, 12.7], "200 to 220": [7.4, 0.025, 1.5, 0.14, 7.9], "220 to 240": [5.9, 0.016, 0.8, 0.1, 5.7], "240 to 260": [3.8, 0.007, 0.2, 0.05, 2.7], "260 to 280": [1.2, 0.002, 0.0, 0.03, 0.3]}}, "notes_on_the_results": {"remarks": ["1 of the 6 melts ended with crystallites or stacked layers, and is left out."]}, "run_times": ["r²SCAN+rVV10 relaxation, perturbation theory with a field and Allen–Feldman sums in our DFT code (104 atoms): 3,675 s on 16 vCPUs (AMD EPYC).", "r²SCAN+rVV10 relaxation, perturbation theory and Allen–Feldman sums in our DFT code, 4 runs (96 to 104 atoms): 894 to 3,166 s each on 16 vCPUs (AMD EPYC)."]}